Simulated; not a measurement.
{"material": "amorphous SiO₂/largely crystalline HfO₂ with an oxide layer of 75% Ga and 25% Be", "family": "dipole layers between amorphous silica and largely crystalline hafnia", "design": {"dopant": "Be", "codopant": "Ga", "share": 75}, "added_cations_1e14_per_cm2": {"Be": 1.81, "Ga": 5.44}, "method": "Learned potentials made this structure. NEP89 quenched the two films, and PET-MAD relaxed them, and then, with every mass set to 25 u, melted the middle of the stack at 5000 K, held it at 3200 K for 4.5 ps, cooled it to 1400 K in 9 ps and then to 100 K, and relaxed it. r²SCAN at 500 eV (PAW, Γ point, dipole correction) then relaxed it for up to 12 steps, towards 0.12 eV/Å. Atoms tagged 0 stayed where the potentials put them, and those tagged 2 moved as one body. The undoped stacks' and crystalline oxides' values were calculated beforehand in the DFT code, with the same PAW files. A threshold shift is the vacuum step of a blank, which is the same stack with a layer of HfO₂, less this stack's.", "check_against_measurements": "This method missed its check: for six elements, differences between mean shifts were 0.32 V off, where 0.25 was allowed and predicting no change gives 0.44. That supports a large change's direction, and not its size. The other quantities are unchecked. No measured shift was compared for Be. No measured shift was compared for Ga.", "limits": "There is no silicon channel, gate metal or fixed charge, and the layer was put at the interface by hand. The potentials have no explicit long-range electrostatics. PET-MAD's energies favour large dipoles more than r²SCAN's do, so it probably exaggerates differences between layers. The slab's free faces can set its gap. The melt's height is fixed by an assumed volume for each oxide, which the added thickness mostly repeats.", "note": "This is one small glass. Its step scatters from glass to glass by 0.6 to 1.2 V, depending on the layer, so only the mean of many is a prediction. A state's shares are as the DFT code divides it among the atoms, and another division would give other shares.", "zero_of_the_shifts": "The blank only adds HfO₂ to HfO₂, which should shift nothing, yet its vacuum step lies 0.26 ± 0.05 V from that of the stack with no layer, for an unknown cause. So the zero of these shifts is unsure by about that much, and those from the blank were mostly more negative than the measured ones.", "threshold_shift_of_all_cells_V": {"mean": 0.163, "standard_error": 0.08, "cells": 128, "mean_from_the_stack_with_no_layer": 0.428}, "r2SCAN": {"vacuum_step_hafnia_less_silica_eV": -1.24, "slab_gap_eV": 3.823, "highest_filled_state_shares": {"O": 0.94, "Si": 0.0, "Hf": 0.02, "Ga": 0.04, "Be": 0.0}, "lowest_empty_state_shares": {"O": 0.45, "Si": 0.0, "Hf": 0.46, "Ga": 0.09, "Be": 0.0}, "threshold_shift_V": -0.31, "largest_force_left_eV_per_angstrom": 0.083, "dopants": {"Be": {"effective_coordination_number": 2.41, "oxygen_bond_angstrom": 1.479, "share_of_its_oxygens_on_Si": 0.8, "share_of_its_oxygens_on_Hf": 0.4}, "Ga": {"effective_coordination_number": 4.35, "oxygen_bond_angstrom": 1.897, "share_of_its_oxygens_on_Si": 0.25, "share_of_its_oxygens_on_Hf": 0.83}}, "Si_O_Si_bridges": 40, "oxygens_on_one_Si": 17, "O_O_bonds": 0}, "structure_from_the_learned_potentials": {"cell_angstrom": [10.5, 10.5, 29.0], "elements": "O O Si O O O O O O O Si O O O Si Si O O Si Si O O Si Si O O Si O Si Si O Si Si Si Si Si O Si Si O Si O Si O O O O O Si O O O O O O Si O O O O O O O Si O O Si O O O O O Hf O O Hf O O O O O Hf Hf Hf O Hf O O O O Hf O O O Hf O O Hf Hf O O O O O O O Hf O O O Hf Hf Hf O O O O O O O O Hf O O O Hf Hf Hf O Hf O Hf O O Hf O O O O Hf Hf Hf O O Ga O O O Ga Be Ga Ga O O O O Ga Ga O O O Be O", "tags": "0101110100101101000010010111110001110000000001010000111101111101111110002112122122111122222122111122112112122111211221212211211212222112112212211111111111111111111", "positions_angstrom": [[8.918, 8.432, 8.664], [3.337, 0.364, 12.444], [9.775, 1.052, 7.43], [7.989, 10.266, 10.404], [9.682, 8.441, 11.198], [5.67, 0.697, 11.351], [4.837, 8.443, 8.262], [8.832, 4.175, 12.104], [6.283, 1.078, 8.878], [0.777, 1.049, 6.843], [6.527, 8.003, 12.155], [5.702, 6.305, 5.834], [9.622, 2.296, 13.949], [4.832, 6.526, 10.23], [7.134, 6.383, 6.706], [0.63, 6.014, 14.477], [3.78, 4.45, 5.579], [2.109, 9.531, 5.718], [1.842, 8.138, 6.559], [5.511, 2.351, 8.232], [1.439, 7.101, 10.48], [2.535, 3.349, 7.532], [4.111, 5.93, 6.229], [7.968, 3.831, 10.745], [6.579, 3.515, 8.009], [1.187, 8.802, 12.559], [0.67, 0.905, 10.122], [4.059, 4.972, 12.092], [0.86, 8.485, 10.992], [8.425, 8.748, 10.147], [4.159, 5.885, 7.853], [8.142, 3.76, 7.731], [2.794, 3.078, 9.101], [2.104, 2.023, 17.549], [3.232, 5.283, 13.476], [9.003, 3.817, 13.725], [8.94, 2.442, 7.131], [2.239, 0.499, 6.416], [9.228, 8.556, 7.073], [8.087, 7.658, 6.304], [5.133, 6.892, 8.696], [8.111, 5.044, 6.706], [3.501, 2.99, 6.268], [4.367, 2.756, 9.301], [4.866, 2.257, 6.758], [1.102, 9.81, 10.098], [2.849, 6.98, 5.91], [6.508, 4.551, 10.832], [3.508, 9.333, 8.591], [3.264, 0.193, 7.697], [6.653, 6.576, 8.248], [2.259, 8.384, 8.128], [7.152, 7.896, 10.632], [10.094, 4.765, 14.457], [1.68, 5.762, 13.232], [4.445, 10.165, 11.533], [0.204, 7.961, 6.616], [2.302, 4.411, 9.868], [7.695, 2.249, 10.841], [6.169, 6.48, 12.529], [5.131, 8.841, 12.214], [10.312, 5.464, 17.963], [8.663, 4.085, 9.242], [6.908, 0.949, 10.367], [3.75, 9.728, 10.13], [0.179, 1.293, 11.586], [5.403, 5.565, 11.426], [1.904, 1.824, 9.637], [9.834, 10.406, 17.648], [9.102, 10.183, 6.821], [2.8, 1.732, 5.485], [9.939, 0.973, 9.05], [10.301, 7.94, 23.088], [8.686, 7.875, 19.228], [8.308, 1.853, 16.489], [6.801, 2.693, 23.09], [5.157, 4.437, 16.37], [1.554, 3.986, 23.462], [3.301, 1.217, 21.701], [5.121, 4.63, 19.646], [10.299, 9.192, 21.504], [3.301, 2.691, 23.088], [4.222, 0.264, 16.28], [10.357, 3.925, 19.378], [1.48, 6.322, 15.829], [9.586, 8.937, 13.506], [8.551, 1.547, 23.515], [3.301, 6.468, 21.703], [6.802, 6.467, 21.702], [8.549, 9.236, 23.462], [8.551, 5.355, 21.99], [8.456, 10.427, 19.87], [10.302, 6.47, 21.699], [1.55, 1.545, 23.513], [4.337, 7.971, 15.428], [5.336, 1.911, 15.698], [0.452, 0.242, 14.028], [6.777, 3.228, 16.244], [3.301, 7.941, 23.09], [5.05, 1.545, 23.514], [1.456, 10.294, 19.901], [3.134, 3.333, 17.491], [10.3, 1.219, 21.702], [3.939, 6.539, 14.197], [1.336, 8.09, 18.576], [5.052, 6.795, 23.514], [7.105, 3.757, 19.453], [6.8, 9.191, 21.506], [10.3, 3.942, 21.508], [5.776, 7.106, 16.38], [6.797, 8.965, 19.428], [9.92, 0.965, 15.853], [6.802, 7.94, 23.089], [0.604, 2.145, 16.946], [1.494, 5.192, 19.931], [5.047, 3.986, 23.463], [8.547, 3.987, 23.464], [8.791, 9.848, 15.13], [6.801, 1.218, 21.703], [5.015, 10.073, 19.839], [8.553, 6.795, 23.515], [5.051, 0.105, 21.99], [7.257, 4.974, 17.775], [3.867, 8.895, 17.33], [3.301, 3.941, 21.504], [3.158, 9.474, 19.176], [10.237, 9.27, 19.25], [1.55, 0.106, 21.987], [6.522, 2.313, 18.239], [5.051, 5.356, 21.99], [5.05, 9.235, 23.463], [8.549, 0.106, 21.989], [6.8, 3.94, 21.506], [5.801, 7.328, 19.159], [5.279, 5.946, 17.823], [1.549, 9.236, 23.46], [1.594, 2.71, 19.15], [3.221, 5.898, 18.118], [3.301, 9.19, 21.505], [10.301, 2.691, 23.09], [3.1, 4.194, 19.346], [1.55, 5.356, 21.99], [1.55, 6.795, 23.515], [8.859, 2.591, 19.199], [2.144, 10.09, 13.514], [2.761, 1.605, 15.885], [8.419, 7.501, 16.535], [8.63, 5.076, 19.924], [8.655, 6.431, 17.965], [1.963, 5.748, 10.265], [7.403, 8.952, 16.126], [8.1, 1.032, 18.264], [7.62, 3.855, 14.556], [6.996, 10.0, 17.682], [10.186, 7.296, 14.174], [3.141, 3.902, 14.262], [3.86, 3.222, 15.717], [1.426, 6.477, 17.656], [5.715, 9.461, 15.321], [7.682, 8.61, 13.075], [3.065, 0.721, 18.077], [10.482, 1.438, 13.033], [3.087, 9.594, 14.981]]}, "structure_after_r2SCAN": {"cell_angstrom": [10.5, 10.5, 29.0], "elements": "O O Si O O O O O O O Si O O O Si Si O O Si Si O O Si Si O O Si O Si Si O Si Si Si Si Si O Si Si O Si O Si O O O O O Si O O O O O O Si O O O O O O O Si O O Si O O O O O Hf O O Hf O O O O O Hf Hf Hf O Hf O O O O Hf O O O Hf O O Hf Hf O O O O O O O Hf O O O Hf Hf Hf O O O O O O O O Hf O O O Hf Hf Hf O Hf O Hf O O Hf O O O O Hf Hf Hf O O Ga O O O Ga Be Ga Ga O O O O Ga Ga O O O Be O", "tags": "0101110100101101000010010111110001110000000001010000111101111101111110002112122122111122222122111122112112122111211221212211211212222112112212211111111111111111111", "positions_angstrom": [[8.918, 8.432, 8.664], [3.329, 0.324, 12.458], [9.775, 1.052, 7.43], [7.967, 10.242, 10.403], [9.658, 8.418, 11.168], [5.659, 0.674, 11.356], [4.837, 8.443, 8.262], [8.829, 4.122, 12.085], [6.283, 1.078, 8.878], [0.777, 1.049, 6.843], [6.494, 7.941, 12.122], [5.702, 6.305, 5.834], [9.552, 2.151, 13.89], [4.812, 6.503, 10.223], [7.134, 6.383, 6.706], [0.59, 5.826, 14.354], [3.78, 4.45, 5.579], [2.109, 9.531, 5.718], [1.842, 8.138, 6.559], [5.511, 2.351, 8.232], [1.381, 7.077, 10.395], [2.535, 3.349, 7.532], [4.111, 5.93, 6.229], [7.961, 3.804, 10.728], [6.579, 3.515, 8.009], [1.189, 8.716, 12.499], [0.683, 0.89, 10.101], [4.061, 4.805, 12.007], [0.833, 8.458, 10.934], [8.392, 8.728, 10.136], [4.159, 5.885, 7.853], [8.142, 3.76, 7.731], [2.794, 3.078, 9.101], [2.038, 1.762, 17.453], [3.159, 5.053, 13.355], [8.954, 3.676, 13.682], [8.94, 2.442, 7.131], [2.239, 0.499, 6.416], [9.228, 8.556, 7.073], [8.087, 7.658, 6.304], [5.133, 6.892, 8.696], [8.111, 5.044, 6.706], [3.501, 2.99, 6.268], [4.367, 2.756, 9.301], [4.866, 2.257, 6.758], [1.088, 9.789, 10.06], [2.849, 6.98, 5.91], [6.51, 4.53, 10.792], [3.508, 9.333, 8.591], [3.264, 0.193, 7.697], [6.653, 6.576, 8.248], [2.259, 8.384, 8.128], [7.125, 7.858, 10.599], [10.047, 4.595, 14.444], [1.603, 5.524, 13.084], [4.437, 10.14, 11.535], [0.204, 7.961, 6.616], [2.271, 4.387, 9.87], [7.685, 2.226, 10.832], [6.112, 6.425, 12.508], [5.111, 8.797, 12.181], [10.227, 5.184, 17.808], [8.663, 4.085, 9.242], [6.892, 0.931, 10.369], [3.734, 9.72, 10.131], [0.209, 1.261, 11.567], [5.375, 5.503, 11.392], [1.921, 1.8, 9.613], [9.78, 10.193, 17.557], [9.102, 10.183, 6.821], [2.8, 1.732, 5.485], [9.939, 0.973, 9.05], [10.206, 7.57, 22.961], [8.622, 7.582, 19.034], [8.224, 1.628, 16.374], [6.705, 2.322, 22.963], [5.058, 4.166, 16.222], [1.458, 3.615, 23.335], [3.206, 0.847, 21.574], [5.036, 4.343, 19.528], [10.204, 8.822, 21.377], [3.206, 2.321, 22.961], [4.18, 0.02, 16.19], [10.267, 3.618, 19.225], [1.444, 6.146, 15.697], [9.586, 8.79, 13.439], [8.456, 1.176, 23.387], [3.206, 6.098, 21.575], [6.707, 6.097, 21.575], [8.454, 8.865, 23.335], [8.456, 4.985, 21.862], [8.362, 10.104, 19.747], [10.206, 6.099, 21.571], [1.454, 1.174, 23.385], [4.249, 7.734, 15.316], [5.258, 1.65, 15.553], [0.404, 0.11, 13.966], [6.69, 2.982, 16.11], [3.206, 7.571, 22.962], [4.955, 1.175, 23.387], [1.366, 9.984, 19.78], [3.084, 3.056, 17.387], [10.205, 0.848, 21.575], [3.823, 6.317, 14.084], [1.251, 7.819, 18.424], [4.956, 6.425, 23.387], [7.003, 3.468, 19.319], [6.705, 8.82, 21.379], [10.205, 3.572, 21.381], [5.659, 6.818, 16.239], [6.713, 8.67, 19.288], [9.857, 0.782, 15.773], [6.707, 7.57, 22.962], [0.536, 1.969, 16.865], [1.383, 4.879, 19.801], [4.951, 3.616, 23.336], [8.452, 3.617, 23.337], [8.779, 9.636, 15.079], [6.706, 0.848, 21.575], [4.928, 9.748, 19.71], [8.458, 6.424, 23.387], [4.956, -0.266, 21.862], [7.173, 4.676, 17.622], [3.806, 8.624, 17.222], [3.205, 3.571, 21.377], [3.066, 9.185, 19.042], [10.157, 8.99, 19.118], [1.454, -0.265, 21.86], [6.416, 2.024, 18.114], [4.955, 4.985, 21.863], [4.955, 8.865, 23.335], [8.454, -0.264, 21.862], [6.705, 3.57, 21.379], [5.796, 7.004, 19.007], [5.194, 5.655, 17.673], [1.454, 8.866, 23.333], [1.54, 2.412, 19.055], [3.13, 5.623, 18.01], [3.206, 8.82, 21.378], [10.206, 2.321, 22.963], [3.017, 3.915, 19.23], [1.455, 4.985, 21.863], [1.454, 6.425, 23.387], [8.765, 2.288, 19.062], [2.117, 10.011, 13.469], [2.675, 1.344, 15.776], [8.314, 7.216, 16.33], [8.552, 4.743, 19.793], [8.574, 6.163, 17.767], [1.901, 5.718, 10.257], [7.343, 8.706, 15.973], [8.018, 0.751, 18.136], [7.55, 3.693, 14.471], [6.919, 9.732, 17.545], [10.167, 7.111, 14.02], [3.052, 3.667, 14.132], [3.768, 2.952, 15.581], [1.345, 6.199, 17.528], [5.648, 9.212, 15.209], [7.668, 8.509, 13.038], [2.984, 0.44, 17.963], [10.458, 1.329, 13.004], [3.036, 9.385, 14.893]]}, "run_times": ["melt and quench of 2 cells with the learned potential PET-MAD, 64 runs (163 atoms): 2,956 to 6,486 s each on 4 vCPUs (AMD EPYC).", "r²SCAN relaxation, 128 runs (163 atoms): 114 to 1,093 s each on 16 vCPUs (AMD EPYC, Intel Xeon).", "HSE06 single point, 4 runs (163 atoms): 380 to 1,127 s each on 16 vCPUs (AMD EPYC, Intel Xeon)."]}